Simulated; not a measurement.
{"formula": "BeSiN2", "space_group": "I-42d", "property": "band gap", "method": {"name": "HSE06, without phonons or spin–orbit coupling, but for the values that name the coupling", "program": "dft"}, "values": {"band_gap_eV": 4.87, "gap_type": "direct", "valence_top_at": "Γ", "conduction_bottom_at": "Γ", "least_direct_gap_eV": 4.87, "band_gap_with_spin_orbit_eV": 4.87}, "structure": {"cell": {"a": 4.05, "c": 8.116}, "sites": [["Be", "4a", 0, 0, 0], ["Si", "4b", 0, 0, 0.5], ["N", "8d", 0.2558, 0.25, 0.125]], "relaxed_in": "r²SCAN", "starting_structure": "a calculated one from the Alexandria database"}, "ground_state": {"method": "r²SCAN", "program": "dft", "energy_above_hull_meV_per_atom": 0, "band_gap_eV": 4.2, "magnetic_order": "none"}, "notes_on_the_results": {"notes": ["Spin–orbit coupling doesn't change the gap in r²SCAN on this structure, and so is taken not to change HSE06's."], "on_the_method": {"known_error": "In our tests on crystals other than halides to which it gave 4 to 6 eV, HSE06 missed 14 measured band gaps by 0.4 eV on average, nearly always too narrow, and 28 edges of absorption by as much, either way."}}, "run_times": {"this_property": ["HSE06 single point with band energies (8 atoms, 75 k-points, bands at 1 k-point): 4 s on 16 vCPUs (AMD EPYC).", "r²SCAN+SOC single point with band energies (8 atoms, 128 k-points, with a search for the band edges): 9 s on 16 vCPUs (AMD EPYC).", "Together these used 3.5 vCPU-minutes.", "Of these, the runs added for a study of the band edges with spin–orbit coupling used 2.4 vCPU-minutes."]}}